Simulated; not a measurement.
{"formula": "Cu2SiS3", "space_group": "Cc", "property": "band gap's change with temperature", "method": {"name": "the non-adiabatic theory of Allen, Heine and Cardona, with r²SCAN's electrons and harmonic phonons from displaced atoms in a supercell, and a learned potential's thermal expansion", "program": "VASP 6.6.1, with our DFT code for the Born charges, the electronic permittivity and the expansion's effect on the gap; UPET 0.3.1 for the learned potentials; phonopy 4.13.0 to test the phonons; and our own scripts for the force constants, the longest polar waves, Fröhlich's estimate and the expansion", "known_error": "In our tests on tetrahedral group IV, III–V and II–VI semiconductors, 12 slopes near 300 K were typically 12% off measurement, mostly too gentle, and 15 zero-point shifts 40% off (most against the values in Miglio et al., arXiv:2011.12765), mostly too large in size, but other crystals may err far more: in LiH the method missed nearly all of the gap's measured fall from 0 to 300 K."}, "notes": ["Each shift, and each change of the cell, is from the static crystal, whose atoms are at rest. A band edge's shift is positive upward in energy. The edges' wave vectors are the ground state's, and a real or warm crystal may order its valleys otherwise. Excitons, spin–orbit coupling and the phonons' anharmonicity are left out.", "The thermal expansion is by the quasi-harmonic approximation to first order, in the learned potential PET-OMAD, on a structure that the potential relaxed and DFT didn't. Its strains are put on the cell that is given, and DFT gives their effect on the gap.", "Such potentials' expansions are typically 10 to 20% off measurement, and sometimes far more, and they often err on which axis expands more.", "The phonons were calculated in one supercell, of 96 atoms and with one wave vector for its electrons, and interpolated to a mesh of 12×12×12, with a correction for longer polar waves.", "The interpolation has the atoms' dipoles but not their quadrupoles, which overstates the piezoelectric coupling to sound, and can steepen the gap's fall by a few hundredths of a meV/K.", "The real gap of some compounds of Cu widens with warming. If this is such a crystal, even the slope's sign may be wrong. After our tests, and with our DFT code, this method gave PbTe +0.03 meV/K in all and −0.08 at a fixed lattice, against a measured +0.3 to +0.5 (quoted in arXiv:1809.02643).", "Fröhlich's binding, αħω, is what the field of the polar phonons alone would give a carrier at its band edge, and is only for comparison. Its mass is the square of the mean of √m over directions and over the edge's bands, a polar phonon's energy from the edge.", "The gap at 300 K is the ground state's gap plus the shift, so it has that gap's error.", "The remaining notes are on the crystal's structure and ground state.", "r²SCAN puts Cu's and Ag's filled d levels too high, so such a compound's gap is typically 0.6 to 1.1 eV too narrow, and can close."], "structure": {"cell": {"a": 6.308, "b": 11.103, "c": 6.288, "beta": 108.32}, "sites": [["Cu", "4a", 0, 0.0875, 0], ["Cu", "4a", 0, 0.2549, 0.4969], ["Si", "4a", 0.0215, 0.4152, 0.0197], ["S", "4a", 0.3716, 0.4158, 0.1168], ["S", "4a", 0.3821, 0.2387, 0.6171], ["S", "4a", 0.387, 0.0758, 0.1442]], "relaxed_in": "r²SCAN", "starting_structure": "a calculated one from the Materials Project"}, "values": {"slope_at_300_K_meV_per_K": -0.54, "zero_point_shift_meV": -151, "shift_at_300_K_meV": -241, "change_from_0_to_300_K_meV": -90, "band_gap_at_300_K_in_r²SCAN_eV": 1.37, "by_vibrations_at_a_fixed_lattice": {"slope_at_300_K_meV_per_K": -0.37, "zero_point_shift_meV": -109, "shift_at_300_K_meV": -171}, "by_thermal_expansion": {"slope_at_300_K_meV_per_K": -0.17, "zero_point_shift_meV": -42, "shift_at_300_K_meV": -71}, "valence_edge_at_a_fixed_lattice": {"at": "Γ", "slope_at_300_K_meV_per_K": -0.02, "zero_point_shift_meV": 24, "shift_at_300_K_meV": 14}, "conduction_edge_at_a_fixed_lattice": {"at": "Γ", "slope_at_300_K_meV_per_K": -0.39, "zero_point_shift_meV": -85, "shift_at_300_K_meV": -157}, "frohlich_coupling": {"hole": 0.44, "electron": 0.22}, "frohlich_binding_meV": {"hole": 22, "electron": 11}, "frohlich_mass_m_e": {"hole": 1.2, "electron": 0.3}, "mean_electronic_permittivity": 7.9, "mean_static_permittivity": 9.7, "mean_polar_phonon_meV": 49, "mean_phonon_meV": 30, "rms_displacement_along_one_axis_pm": {"Si": {"0 K": 4.8, "300 K": 8.2}, "S": {"0 K": 4.9, "300 K": 8.8}, "Cu": {"0 K": 5.3, "300 K": 12.1}}, "volume_change_in_a_learned_potential_percent": {"0 K": 0.68, "300 K": 1.11}, "axes_change_at_300_K_in_a_learned_potential_percent": {"a": 0.37, "b": 0.26, "c": 0.45}}, "measured": ["Measured: band gap 2.56 eV (powder)."], "ground_state": {"method": "r²SCAN", "program": "our DFT code", "energy_above_hull_meV_per_atom": 6, "band_gap_eV": 1.62, "magnetic_order": "none"}, "notes_on_the_results": {"notes": ["A second learned potential, PET-MAD, gives its own expansion, likewise of a structure that it relaxed, which moves the gap by −36 meV at 0 K and −62 meV at 300 K, with a slope of −0.152 meV/K.", "Halving that mesh moves the shifts at 0 and 300 K by 6 and 1 meV, and the slope by 0.02 meV/K.", "In VASP's runs for the vibrations, the gap between the wave vectors of the ground state's edges is 1.64 eV before any shift."]}, "run_times": {"this_property": ["Our DFT code, r²SCAN single point, 8 runs (12 atoms): from 12 s (80 k-points) to 25 s (192 k-points) on 4 vCPUs (AMD EPYC), summing to 2.8 min.", "Our DFT code, r²SCAN DFPT permittivity and Born charges with their ground state (12 atoms, 80 k-points, further k-points of its own for the field's response): 5 s on one H100 GPU.", "The learned potential PET-OMAD, relaxation, and quasi-harmonic phonons in supercells (12-atom unit cell): 2.8 min on 4 vCPUs (AMD EPYC).", "Our DFT code, r²SCAN single point with band energies, 13 runs (12 atoms): from 10 s (45 k-points, bands at 1 k-point) to 19 s (45 k-points, bands at 52 k-points) on 4 vCPUs (AMD EPYC), summing to 3.2 min.", "The learned potential PET-MAD, relaxation, and quasi-harmonic phonons in supercells (12-atom unit cell): 3.7 min on 4 vCPUs (AMD EPYC)."]}}